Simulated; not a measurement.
{"formula": "PbS", "space_group": "Fm-3m", "property": "an error bar on a formation energy", "method": {"name": "BEEF-vdW's ensemble, starting from the crystal as relaxed in r²SCAN+rVV10", "program": "VASP 6.6.1", "settings": {"compare": "elements"}, "run_in": "BEEF-vdW", "as_run": ["Energies in BEEF-vdW, by VASP. Each spread is one standard deviation over its ensemble of functionals, with the structures and densities held.", "The crystal was relaxed again in BEEF-vdW, and its volume grew by 6.1%."], "by_quantity": ["formation energy: BEEF-vdW, with its ensemble's spread"], "in_general": "The crystal, its elements and competing phases are relaxed in BEEF-vdW, a trained functional with an ensemble of variants (Wellendorff et al., 2012). Of our 124 nonmagnetic compounds, 65% had a measured enthalpy within one spread. BEEF-vdW's formation enthalpies were 0.18 eV per atom too shallow for insulators, 0.12 for carbides, nitrides and borides, and about right for intermetallics. The spread misses errors that all variants share, as in NiO. VASP gives the energies, their parts, forces and stresses, and ASE makes the ensemble's members from the parts. Our own scripts step the structures to their minima, take differences between phases, and work out the members' spread and shares."}, "notes": ["Energies in BEEF-vdW, by VASP. Each spread is one standard deviation over its ensemble of functionals, with the structures and densities held.", "It wasn't set against any competing phase."], "values": {"formation_energy_in_BEEF-vdW_in_eV_per_atom": -0.592, "spread_of_the_formation_energy_over_BEEF-vdW's_ensemble_in_eV_per_atom": 0.12}, "structure": {"cell": {"a": 5.941}, "sites": [["Pb", "4a", 0, 0, 0], ["S", "4b", 0.5, 0.5, 0.5]], "relaxed_in": "r²SCAN+rVV10", "starting_structure": "a measured one from the Crystallography Open Database"}, "notes_on_the_results": {"notes": ["The crystal was relaxed again in BEEF-vdW, and its volume grew by 6.1%.", "Formation energy: −0.592 eV per atom, with a spread of 0.120, from fcc Pb (space group Fm-3m) and orthorhombic S₈ (space group Fddd)."], "on_the_method": {"uncertainty_of_the_calculation": {"formation energy": "0.12 eV per atom"}}}, "run_times": {"this_calculation": ["VASP, BEEF-vdW single point (2 atoms, 5×5×5 k-mesh, light settings): 10 s on 16 vCPUs (AMD EPYC).", "The learned potential PET-OMat, finite-difference Hessian to precondition DFT's relaxation, 2 runs (2 atoms): 9 s each on 4 vCPUs (AMD EPYC).", "VASP, BEEF-vdW relaxation, 2 runs (2 atoms): 42 s (7×7×7 k-mesh, 3 steps) and 53 s (5×5×5 k-mesh, 4 steps) on 16 vCPUs.", "VASP, BEEF-vdW single point with its error ensemble, 2 runs: 12 s (2 atoms, 7×7×7 k-mesh) and 15 s (1 atom, 15×15×15 k-mesh) on 16 vCPUs (AMD EPYC).", "VASP, BEEF-vdW single point with its error ensemble (32 atoms, 32 k-points): 2.8 min on 32 vCPUs (AMD EPYC).", "Together these used 2.1 vCPU-hours."]}}